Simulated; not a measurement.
{"material": "LaAlO₃/CaTiO₃ on LSAT(001)", "family": "junctions of perovskite oxides", "design": {"substrate": "LSAT", "face": "001", "first": "LaAlO3", "second": "CaTiO3"}, "junction": "LaAlO₃/CaTiO₃ on LSAT(001)", "structure": "perovskite", "substrate": "LSAT", "face": "(001)", "method": {"program": "dft", "version": "0.2.0 for most permittivities and relaxations of superlattices", "settings": "PAW at 520 eV. Each layer is relaxed in r²SCAN as a strained bulk crystal. Its band edges are those of a dielectric-dependent hybrid, which is PBE0 with its share of exact exchange set once to the inverse of the layer's electronic permittivity in r²SCAN. r²SCAN adds the shifts from a finer k-mesh and from spin–orbit coupling. The potentials at the atoms of an r²SCAN superlattice line up the two layers, whose middles are held while the interfaces relax, and the barriers are the mean of its two interfaces'."}, "check_against_measurements": {"summary": "The barrier for holes was compared with five measured junctions (Schafranek et al., 2011; Treske et al., 2015; Baniecki et al., 2017; Kim et al., 2019; Hoffmann et al., 2026), which are too few for a verdict. Two of the five are photoemission values that their authors think 0.3 and 0.4 eV too small, and two more junctions were left out since laboratories disagree. Its mean error was 0.58 eV in a value, more than the measured values' mean size of 0.34 eV, and 0.43 eV in a change between two junctions, which beats predicting no change (0.73 eV) only through one of the five. Two barriers calculated as 1.1 eV were measured as 0.16 and 0.30 eV, and one calculated as −0.54 eV as 0.15 eV. HSE06, which hadn't been chosen beforehand, did better on the same five, with 0.37 eV in a value and 0.16 eV in a change. The barrier for electrons did worse than predicting no change, with a mean error of 1.2 eV on six junctions, whose values were derived from valence offsets and gaps, or from tunnelling fits that their authors call underestimates (Kim et al., 2017 and 2019; Cho et al., 2021). Alloys and the gaps are unchecked.", "properties": {"barrier for holes": {"bar": "missed, with too few cases, an error in a change of 0.43 eV, against a bar of 0.35 and 0.73 for predicting no change, and an error in a value of 0.58 eV, against a bar of 0.17", "least_change_taken_as_resolved": "0.75 eV"}}, "failed": {"barrier for electrons": "an error in a change of 0.83 eV, against a bar of 0.13 and 0.27 for predicting no change"}}, "warnings": "An alloy is one small ordered cell, the interfaces are undoped, and the atoms don't vibrate. Whether a layer could be grown, or would relax its strain, separate or take another structure, is untested. Each bulk layer keeps a centre of inversion, so a ferroelectric is calculated unpolarised. The superlattice's free planes can polarise. In five junctions with a titanate, barring their moves in the plane changed the r²SCAN line-up by up to 0.05 eV. Relaxed in the DFT code's r²SCAN, eleven alloys' lattice constants lay from 0.1% below to 0.8% above the interpolated ones, so an alloy's strains can be out by that much. Two B cations in equal amounts are in rock-salt order, whose gap may be far from a random alloy's. The layers share an AO plane at one interface and a BO₂ plane at the other, and the barriers are the mean of the two. Those planes leave no charge even where the cations' valences differ, so any electron gas is left out.", "definitions": "The barrier for electrons is the second layer's conduction edge less the first's, and that for holes is the first's valence edge less the second's. Of the four methods, the last is the result, and the only one that the check against measurements speaks of. The substrate only sets the lattice in the plane. Strain is positive under tension, against a lattice that in an alloy is interpolated linearly between calculated ones.", "barriers_from_the_first_layer_into_the_second_eV": {"r²SCAN": {"electrons": -1.567, "holes": 0.324}, "HSE06": {"electrons": -1.269, "holes": 0.216}, "dielectric-dependent hybrid": {"electrons": -1.467, "holes": -0.081}, "that hybrid with spin–orbit coupling": {"electrons": -1.472, "holes": -0.091}}, "calculated_alignment": "between straddling and staggered, as one barrier is under 0.1 eV", "layers": [{"material": "LaAlO₃", "is_an_ordered_model_of_an_alloy": false, "strains_along_the_cell_vectors_in_the_plane_percent": [1.86, 1.86], "principal_strains_in_the_plane_percent": [1.86, 1.86], "strain_along_the_growth_percent": -1.51, "mean_bonds_A": {"Al–O": 1.919}, "mean_B_O_B_angles_degrees": {"in the plane": 170.5, "across the plane": 165.8}, "electronic_permittivity_r2scan": 4.39, "share_of_exact_exchange": 0.228, "orbitals_of_the_edges_r2scan": {"valence": {"O 2p": 0.943, "La 5p": 0.005, "La 5d": 0.046}, "conduction": {"O 2s": 0.054, "O 2p": 0.026, "La 5d": 0.884, "La 4f": 0.033}}, "gap_eV": {"r²SCAN": 3.996, "HSE06": 4.895, "dielectric-dependent hybrid": 5.447, "that hybrid with spin–orbit coupling": 5.449}, "structure_before_relaxing_A": {"symbols": ["O", "O", "O", "O", "O", "O", "O", "O", "O", "O", "O", "O", "Al", "Al", "Al", "Al", "La", "La", "La", "La"], "cell": [[5.463, 0.0, 0.0], [0.0, 5.463, 0.0], [0.0, 0.0, 7.500398]], "positions": [[1.229175, 1.502325, -0.187521], [3.960675, 1.229175, 0.187521], [1.502325, 4.233825, -0.187521], [4.233825, 3.960675, 0.187521], [0.273135, 0.0, 1.875099], [2.458365, 2.7315, 1.875099], [1.229175, 1.502325, 3.937719], [3.960675, 1.229175, 3.562678], [1.502325, 4.233825, 3.937719], [4.233825, 3.960675, 3.562678], [-0.273135, 0.0, 5.625298], [3.004635, 2.7315, 5.625298], [0.0, 0.0, 0.0], [2.7315, 2.7315, 0.0], [0.0, 0.0, 3.750199], [2.7315, 2.7315, 3.750199], [2.7315, 0.0, 1.875099], [0.0, 2.7315, 1.875099], [2.7315, 0.0, 5.625298], [0.0, 2.7315, 5.625298]]}, "structure_after_relaxing_A": {"symbols": ["O", "O", "O", "O", "O", "O", "O", "O", "O", "O", "O", "O", "Al", "Al", "Al", "Al", "La", "La", "La", "La"], "cell": [[5.463, 0.0, 0.0], [0.0, 5.463, 0.0], [0.0, 0.0, 7.469454]], "positions": [[1.365302, 1.366309, 7.308407], [4.096802, 1.365191, 0.161047], [1.366198, 4.097809, 7.308407], [4.097698, 4.096691, 0.161047], [0.232575, 0.000103, 1.867364], [2.498925, 2.731603, 1.867364], [1.365302, 1.366309, 3.895774], [4.096802, 1.365191, 3.57368], [1.366198, 4.097809, 3.895774], [4.097698, 4.096691, 3.57368], [5.230425, -0.000103, 5.602091], [2.964075, 2.731397, 5.602091], [0.0, 0.0, 0.0], [2.7315, 2.7315, 0.0], [0.0, 0.0, 3.734727], [2.7315, 2.7315, 3.734727], [2.729962, -0.000372, 1.867364], [0.001538, 2.731128, 1.867364], [2.733038, 0.000372, 5.602091], [-0.001538, 2.731872, 5.602091]]}}, {"material": "CaTiO₃", "is_an_ordered_model_of_an_alloy": false, "strains_along_the_cell_vectors_in_the_plane_percent": [1.15, 1.15], "principal_strains_in_the_plane_percent": [1.15, 1.15], "strain_along_the_growth_percent": -0.84, "mean_bonds_A": {"Ti–O": 1.965}, "mean_B_O_B_angles_degrees": {"in the plane": 155.6, "across the plane": 153.9}, "electronic_permittivity_r2scan": 5.66, "share_of_exact_exchange": 0.177, "orbitals_of_the_edges_r2scan": {"valence": {"O 2p": 0.993}, "conduction": {"O 2p": 0.025, "Ti 3d": 0.975}}, "gap_eV": {"r²SCAN": 2.752, "HSE06": 3.843, "dielectric-dependent hybrid": 3.9, "that hybrid with spin–orbit coupling": 3.886}, "structure_before_relaxing_A": {"symbols": ["O", "O", "O", "O", "O", "O", "O", "O", "O", "O", "O", "O", "Ti", "Ti", "Ti", "Ti", "Ca", "Ca", "Ca", "Ca"], "cell": [[5.463, 0.0, 0.0], [0.0, 5.463, 0.0], [0.0, 0.0, 7.585871]], "positions": [[1.229175, 1.502325, -0.189651], [3.960675, 1.229175, 0.189651], [1.502325, 4.233825, -0.189651], [4.233825, 3.960675, 0.189651], [0.273144, 0.0, 1.896468], [2.458356, 2.7315, 1.896468], [1.229175, 1.502325, 3.982586], [3.960675, 1.229175, 3.603284], [1.502325, 4.233825, 3.982586], [4.233825, 3.960675, 3.603284], [-0.273144, 0.0, 5.689403], [3.004644, 2.7315, 5.689403], [0.0, 0.0, 0.0], [2.7315, 2.7315, 0.0], [0.0, 0.0, 3.792935], [2.7315, 2.7315, 3.792935], [2.7315, 0.0, 1.896468], [0.0, 2.7315, 1.896468], [2.7315, 0.0, 5.689403], [0.0, 2.7315, 5.689403]]}, "structure_after_relaxing_A": {"symbols": ["O", "O", "O", "O", "O", "O", "O", "O", "O", "O", "O", "O", "Ti", "Ti", "Ti", "Ti", "Ca", "Ca", "Ca", "Ca"], "cell": [[5.463, 0.0, 0.0], [0.0, 5.463, 0.0], [0.0, 0.0, 7.573907]], "positions": [[1.16743, 1.565292, 7.265376], [3.89893, 1.166208, 0.308532], [1.56407, 4.296792, 7.265376], [4.29557, 3.897708, 0.308532], [0.427412, 0.101336, 1.893477], [2.304088, 2.832836, 1.893477], [1.16743, 1.565292, 4.095485], [3.89893, 1.166208, 3.478422], [1.56407, 4.296792, 4.095485], [4.29557, 3.897708, 3.478422], [5.035588, -0.101336, 5.68043], [3.158912, 2.630164, 5.68043], [0.0, -0.0, -0.0], [2.7315, 2.7315, -0.0], [0.0, 0.0, 3.786954], [2.7315, 2.7315, 3.786954], [2.771441, -0.208603, 1.893477], [-0.039941, 2.522897, 1.893477], [2.691559, 0.208603, 5.68043], [0.039941, 2.940103, 5.68043]]}}], "superlattice": {"thicknesses_A": {"CaTiO₃": 20.8, "LaAlO₃": 24.3}, "atoms_held": [1, 3, 6, 8, 11, 14, 17, 20, 23, 26, 29, 31, 34, 36, 39, 42, 45, 48, 51, 53, 56, 59, 63, 66, 70, 73, 76, 79, 82, 85, 89, 92, 95, 98, 102, 105, 108, 111, 115, 118], "structure_before_relaxing_A": {"symbols": ["O", "O", "O", "O", "O", "O", "O", "O", "O", "O", "O", "O", "O", "O", "O", "O", "O", "O", "O", "O", "O", "O", "O", "O", "O", "O", "O", "O", "O", "O", "O", "O", "O", "Ti", "Ti", "Ti", "Ti", "Ti", "Ti", "Ti", "Ti", "Ti", "Ti", "Ti", "Ca", "Ca", "Ca", "Ca", "Ca", "Ca", "Ca", "Ca", "Ca", "Ca", "Ca", "O", "O", "O", "O", "O", "O", "O", "O", "O", "O", "O", "O", "O", "O", "O", "O", "O", "O", "O", "O", "O", "O", "O", "O", "O", "O", "O", "O", "O", "O", "O", "O", "O", "O", "O", "O", "O", "O", "O", "Al", "Al", "Al", "Al", "Al", "Al", "Al", "Al", "Al", "Al", "Al", "Al", "Al", "La", "La", "La", "La", "La", "La", "La", "La", "La", "La", "La", "La", "La"], "cell": [[5.463, 0.0, 0.0], [0.0, 5.463, 0.0], [0.0, 0.0, 45.10397]], "positions": [[1.16743, 1.565292, 44.795439], [1.16743, 1.565292, 7.265376], [1.16743, 1.565292, 14.839283], [3.89893, 1.166208, 7.882439], [3.89893, 1.166208, 15.456346], [1.56407, 4.296792, 44.795439], [1.56407, 4.296792, 7.265376], [1.56407, 4.296792, 14.839283], [4.29557, 3.897708, 7.882439], [4.29557, 3.897708, 15.456346], [0.427412, 0.101336, 1.893477], [0.427412, 0.101336, 9.467384], [0.427412, 0.101336, 17.041291], [2.304088, 2.832836, 1.893477], [2.304088, 2.832836, 9.467384], [2.304088, 2.832836, 17.041291], [1.16743, 1.565292, 4.095485], [1.16743, 1.565292, 11.669392], [1.16743, 1.565292, 19.243299], [3.89893, 1.166208, 3.478422], [3.89893, 1.166208, 11.052329], [3.89893, 1.166208, 18.626236], [1.56407, 4.296792, 4.095485], [1.56407, 4.296792, 11.669392], [1.56407, 4.296792, 19.243299], [4.29557, 3.897708, 3.478422], [4.29557, 3.897708, 11.052329], [4.29557, 3.897708, 18.626236], [5.035588, 5.361664, 5.68043], [5.035588, 5.361664, 13.254337], [3.158912, 2.630164, 5.68043], [3.158912, 2.630164, 13.254337], [3.158912, 2.630164, 20.828244], [0.0, 0.0, -0.0], [0.0, 0.0, 7.573907], [0.0, 0.0, 15.147814], [2.7315, 2.7315, 7.573907], [2.7315, 2.7315, 15.147814], [0.0, 0.0, 3.786954], [0.0, 0.0, 11.360861], [0.0, 0.0, 18.934768], [2.7315, 2.7315, 3.786954], [2.7315, 2.7315, 11.360861], [2.7315, 2.7315, 18.934768], [2.771441, 5.254397, 1.893477], [2.771441, 5.254397, 9.467384], [2.771441, 5.254397, 17.041291], [5.423059, 2.522897, 1.893477], [5.423059, 2.522897, 9.467384], [5.423059, 2.522897, 17.041291], [2.691559, 0.208603, 5.68043], [2.691559, 0.208603, 13.254337], [0.039941, 2.940103, 5.68043], [0.039941, 2.940103, 13.254337], [0.039941, 2.940103, 20.828244], [1.365302, 1.366309, 22.534561], [1.365302, 1.366309, 30.004015], [1.365302, 1.366309, 37.473469], [4.096802, 1.365191, 22.856655], [4.096802, 1.365191, 30.326109], [4.096802, 1.365191, 37.795563], [4.096802, 1.365191, 0.161047], [1.366198, 4.097809, 22.534561], [1.366198, 4.097809, 30.004015], [1.366198, 4.097809, 37.473469], [4.097698, 4.096691, 22.856655], [4.097698, 4.096691, 30.326109], [4.097698, 4.096691, 37.795563], [4.097698, 4.096691, 0.161047], [0.232575, 0.000103, 24.562972], [0.232575, 0.000103, 32.032426], [0.232575, 0.000103, 39.50188], [2.498925, 2.731603, 24.562972], [2.498925, 2.731603, 32.032426], [2.498925, 2.731603, 39.50188], [1.365302, 1.366309, 26.591382], [1.365302, 1.366309, 34.060836], [1.365302, 1.366309, 41.53029], [4.096802, 1.365191, 26.269288], [4.096802, 1.365191, 33.738742], [4.096802, 1.365191, 41.208196], [1.366198, 4.097809, 26.591382], [1.366198, 4.097809, 34.060836], [1.366198, 4.097809, 41.53029], [4.097698, 4.096691, 26.269288], [4.097698, 4.096691, 33.738742], [4.097698, 4.096691, 41.208196], [5.230425, 5.462897, 20.828245], [5.230425, 5.462897, 28.297699], [5.230425, 5.462897, 35.767153], [5.230425, 5.462897, 43.236607], [2.964075, 2.731397, 28.297699], [2.964075, 2.731397, 35.767153], [2.964075, 2.731397, 43.236607], [0.0, 0.0, 22.695608], [0.0, 0.0, 30.165062], [0.0, 0.0, 37.634516], [2.7315, 2.7315, 22.695608], [2.7315, 2.7315, 30.165062], [2.7315, 2.7315, 37.634516], [2.7315, 2.7315, -0.0], [0.0, 0.0, 26.430335], [0.0, 0.0, 33.899789], [0.0, 0.0, 41.369243], [2.7315, 2.7315, 26.430335], [2.7315, 2.7315, 33.899789], [2.7315, 2.7315, 41.369243], [2.729962, 5.462628, 24.562972], [2.729962, 5.462628, 32.032426], [2.729962, 5.462628, 39.50188], [0.001538, 2.731128, 24.562972], [0.001538, 2.731128, 32.032426], [0.001538, 2.731128, 39.50188], [2.733038, 0.000372, 20.828245], [2.733038, 0.000372, 28.297699], [2.733038, 0.000372, 35.767153], [2.733038, 0.000372, 43.236607], [5.461462, 2.731872, 28.297699], [5.461462, 2.731872, 35.767153], [5.461462, 2.731872, 43.236607]]}, "structure_after_relaxing_A": {"symbols": ["O", "O", "O", "O", "O", "O", "O", "O", "O", "O", "O", "O", "O", "O", "O", "O", "O", "O", "O", "O", "O", "O", "O", "O", "O", "O", "O", "O", "O", "O", "O", "O", "O", "Ti", "Ti", "Ti", "Ti", "Ti", "Ti", "Ti", "Ti", "Ti", "Ti", "Ti", "Ca", "Ca", "Ca", "Ca", "Ca", "Ca", "Ca", "Ca", "Ca", "Ca", "Ca", "O", "O", "O", "O", "O", "O", "O", "O", "O", "O", "O", "O", "O", "O", "O", "O", "O", "O", "O", "O", "O", "O", "O", "O", "O", "O", "O", "O", "O", "O", "O", "O", "O", "O", "O", "O", "O", "O", "O", "Al", "Al", "Al", "Al", "Al", "Al", "Al", "Al", "Al", "Al", "Al", "Al", "Al", "La", "La", "La", "La", "La", "La", "La", "La", "La", "La", "La", "La", "La"], "cell": [[5.463, 0.0, 0.0], [0.0, 5.463, 0.0], [0.0, 0.0, 45.10397]], "positions": [[1.277173, 1.472164, 44.868109], [1.16743, 1.565292, 7.265376], [1.146973, 1.580844, 14.836925], [3.89893, 1.166208, 7.882439], [3.863897, 1.161388, 15.452702], [1.483886, 4.177306, 44.881951], [1.56407, 4.296792, 7.265376], [1.553969, 4.319964, 14.850483], [4.29557, 3.897708, 7.882439], [4.297232, 3.890378, 15.459403], [0.413487, 0.089417, 1.914359], [0.427412, 0.101336, 9.467384], [0.404738, 0.136143, 17.035539], [2.360997, 2.801955, 1.891809], [2.304088, 2.832836, 9.467384], [2.313974, 2.824185, 17.035221], [1.167084, 1.577616, 4.092276], [1.16743, 1.565292, 11.669392], [1.144786, 1.61656, 19.228991], [3.908456, 1.133934, 3.48874], [3.89893, 1.166208, 11.052329], [3.854221, 1.142569, 18.684384], [1.600958, 4.305487, 4.084336], [1.56407, 4.296792, 11.669392], [1.608544, 4.351854, 19.126952], [4.339626, 3.882319, 3.49432], [4.29557, 3.897708, 11.052329], [4.323439, 3.902967, 18.645922], [5.037335, 5.359486, 5.687054], [5.035588, 5.361664, 13.254337], [3.157838, 2.620207, 5.684884], [3.158912, 2.630164, 13.254337], [3.051268, 2.747716, 20.828083], [-0.00975, -0.035192, 0.089984], [0.0, 0.0, 7.573907], [0.047979, -0.026688, 15.134639], [2.7315, 2.7315, 7.573907], [2.773008, 2.679978, 15.158586], [-0.084136, -0.007081, 3.807163], [0.0, 0.0, 11.360861], [-0.003313, -0.098335, 18.921929], [2.653702, 2.752161, 3.768512], [2.7315, 2.7315, 11.360861], [2.683497, 2.642022, 18.941787], [2.742994, 5.271252, 1.897845], [2.771441, 5.254397, 9.467384], [2.766257, 5.209741, 17.028232], [5.419104, 2.537899, 1.899451], [5.423059, 2.522897, 9.467384], [5.433704, 2.496709, 17.040056], [2.672168, 0.226804, 5.685669], [2.691559, 0.208603, 13.254337], [0.016112, 2.931873, 5.684929], [0.039941, 2.940103, 13.254337], [-0.01719, 2.754011, 20.980846], [1.380194, 1.357923, 22.516321], [1.365302, 1.366309, 30.004015], [1.362667, 1.370471, 37.470463], [4.110627, 1.380509, 22.865283], [4.096802, 1.365191, 30.326109], [4.095145, 1.36479, 37.797383], [3.966513, 1.238142, 0.238789], [1.3534, 4.086101, 22.539172], [1.366198, 4.097809, 30.004015], [1.369365, 4.101829, 37.470599], [4.068199, 4.130957, 22.894763], [4.097698, 4.096691, 30.326109], [4.100132, 4.096377, 37.797384], [4.207621, 3.949144, 0.240384], [0.242936, 0.015166, 24.57088], [0.232575, 0.000103, 32.032426], [0.241903, -0.000136, 39.495961], [2.491805, 2.717936, 24.571256], [2.498925, 2.731603, 32.032426], [2.490126, 2.730959, 39.5021], [1.364811, 1.371213, 26.607893], [1.365302, 1.366309, 34.060836], [1.381549, 1.351956, 41.539288], [4.097063, 1.366078, 26.278537], [4.096802, 1.365191, 33.738742], [4.117627, 1.386494, 41.189484], [1.373168, 4.105145, 26.59509], [1.366198, 4.097809, 34.060836], [1.351579, 4.084655, 41.540655], [4.104093, 4.095594, 26.268178], [4.097698, 4.096691, 33.738742], [4.07916, 4.117173, 41.187152], [5.197051, 5.402522, 20.828437], [5.229175, 5.459341, 28.300973], [5.230425, 5.462897, 35.767153], [5.196904, 5.447075, 43.213603], [2.966937, 2.736674, 28.301032], [2.964075, 2.731397, 35.767153], [3.009162, 2.714328, 43.252849], [0.001385, 0.002723, 22.711081], [0.0, 0.0, 30.165062], [0.001944, 0.001859, 37.629905], [2.731124, 2.74185, 22.708951], [2.7315, 2.7315, 30.165062], [2.730193, 2.733642, 37.633266], [2.71608, 2.702245, 0.054046], [0.002863, 0.004619, 26.435906], [0.0, 0.0, 33.899789], [-0.004691, 0.003211, 41.346902], [2.732193, 2.734054, 26.435756], [2.7315, 2.7315, 33.899789], [2.738916, 2.738756, 41.372053], [2.731875, 5.473737, 24.588], [2.729962, 5.462628, 32.032426], [2.732231, 5.470136, 39.495548], [0.001049, 2.737995, 24.550945], [0.001538, 2.731128, 32.032426], [0.002513, 2.737641, 39.494838], [2.730069, 0.020439, 20.935578], [2.734219, 0.002259, 28.302599], [2.733038, 0.000372, 35.767153], [2.720735, 0.033213, 43.235269], [5.462012, 2.735331, 28.294669], [5.461462, 2.731872, 35.767153], [5.463317, 2.749355, 43.231834]]}}, "run_times": ["r²SCAN relaxation of a strained layer in the DFT code, 4 runs (20 atoms): 21 to 30 s each on 16 vCPUs (AMD EPYC).", "r²SCAN bands and permittivity of a strained layer in the DFT code, 2 runs (20 atoms): 78 to 117 s each on 16 vCPUs (AMD EPYC, Intel Xeon).", "r²SCAN, HSE06, dielectric-dependent hybrid and spin–orbit levels of a strained layer in the DFT code, 2 runs (20 atoms): 139 to 176 s each on 16 vCPUs (Intel Xeon).", "r²SCAN relaxation of the superlattice (120 atoms): 209 s on 16 vCPUs (AMD EPYC)."]}